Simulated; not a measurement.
{"formula": "Sc3Co6P5", "space_group": "Pmmn", "property": "electric field gradients and quadrupole couplings", "method": {"name": "r²SCAN", "program": "dft", "known_error": "In our tests on 74 crystals, none a known magnet or with a U, 83 quadrupole couplings lay typically 10% from the measured ones, but small ones can be far off, and in four salts with nearly degenerate d orbitals Fe's Mössbauer splittings were mostly 1.6 to 3 times too large."}, "notes": ["The gradients are for atoms at rest. Vzz is the tensor's principal value of largest size. A coupling is the size of eQVzz/h, for the isotope's tabulated quadrupole moment Q (Stone, IAEA, INDC(NDS)-0833, 2021). A site's number counts its element's sites in the structure's order.", "The gradients are those of the magnetic state, whose order, uneven filling of the orbitals or slight distortion can give a site a gradient or an asymmetry that the structure's symmetry forbids. Where it makes a site's atoms differ, the largest is given. An NQR line leaves out the hyperfine field of that order, which would split it.", "The remaining notes are on the crystal's structure and ground state.", "r²SCAN puts the magnetic metals Cr, Fe and Co too low in energy beside many of their compounds, so one that has been made can seem unstable, most of all where that element is among its competing phases.", "r²SCAN can give a metal moments that are too large, or that the real one lacks, and can choose the wrong order."], "caution": "Some of these results are doubtful; see the notes after them.", "values": {"sites": {"Sc1": {"Vzz_1e21_V_per_m2": -2.33, "asymmetry": 0.42, "Vzz_axis": "along c", "isotope": "45Sc", "quadrupole_coupling_size_MHz": 12.4, "highest_NQR_line_MHz": 2.61}, "Sc2": {"Vzz_1e21_V_per_m2": 1.13, "asymmetry": 0.99, "isotope": "45Sc", "quadrupole_coupling_size_MHz": 6.01, "highest_NQR_line_MHz": 1.15}, "Co1": {"Vzz_1e21_V_per_m2": 1.06, "asymmetry": 0.84, "isotope": "59Co", "quadrupole_coupling_size_MHz": 10.8, "highest_NQR_line_MHz": 2.13}, "Co2": {"Vzz_1e21_V_per_m2": -0.33, "asymmetry": 0.08, "isotope": "59Co", "quadrupole_coupling_size_MHz": 3.38, "highest_NQR_line_MHz": 0.723}, "Co3": {"Vzz_1e21_V_per_m2": -1.87, "asymmetry": 0.29, "isotope": "59Co", "quadrupole_coupling_size_MHz": 19.0, "highest_NQR_line_MHz": 4.04}, "Co4": {"Vzz_1e21_V_per_m2": 1.67, "asymmetry": 0.42, "isotope": "59Co", "quadrupole_coupling_size_MHz": 17.0, "highest_NQR_line_MHz": 3.57}, "P1": {"Vzz_1e21_V_per_m2": 1.36, "asymmetry": 0.37}, "P2": {"Vzz_1e21_V_per_m2": 2.81, "asymmetry": 0.84}, "P3": {"Vzz_1e21_V_per_m2": 1.56, "asymmetry": 0.02}}}, "structure": {"origin_choice": 2, "cell": {"a": 3.61, "b": 11.228, "c": 8.837}, "sites": [["Sc", "2a", 0.25, 0.25, 0.2423], ["Sc", "4e", 0.25, 0.5925, 0.2543], ["Co", "2b", 0.25, 0.75, 0.0139], ["Co", "2b", 0.25, 0.75, 0.5215], ["Co", "4e", 0.25, 0.0804, 0.4895], ["Co", "4e", 0.25, 0.5543, 0.905], ["P", "2a", 0.25, 0.25, 0.6191], ["P", "4e", 0.25, 0.1307, 0.9755], ["P", "4e", 0.25, 0.5773, 0.6539]], "relaxed_in": "r²SCAN", "starting_structure": "a calculated one from the Alexandria database"}, "ground_state": {"method": "r²SCAN", "program": "dft", "energy_above_hull_meV_per_atom": 48, "magnetic_order": "ferrimagnetic"}, "notes_on_the_results": {"notes": ["At Co1, Co2, Co3, Co4, P1, P2 and P3, a coarser mesh of k-points may change the gradient by up to a quarter, or by 0.04 × 10²¹ V/m² where it is small.", "Where the asymmetry is near 1, Vzz's sign and axis say little."]}, "run_times": {"this_property": ["r²SCAN single point with electric field gradients, 2 runs (28 atoms, spin-polarised): 2.4 min (144 k-points) and 2.5 min (280 k-points) on 16 vCPUs (Intel Xeon)."]}}